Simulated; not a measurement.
{"formula": "RbCuPS4", "space_group": "I4/mcm", "property": "effective masses", "method": {"name": "r²SCAN+rVV10 without spin–orbit coupling or phonons, as the bare bands' conductivity masses, averaged over each edge's carriers at 300 K", "program": "The DFT code and BoltzTraP2 26.3.1", "known_error": "We have no test on magnets, whose masses depend strongly on the functional."}, "notes": ["A carrier's mass is the harmonic mean over directions.", "The distance to the next band is the least at one k-point, among the states within 0.1 eV of the edge.", "The moments are held in their order, which a real crystal may have lost at 300 K. Another order, even of nearly the same energy, can halve or double a heavy mass.", "The remaining notes are on the crystal's structure and ground state.", "Without a U, the gap in r²SCAN+rVV10 of a compound with moments on an open d shell can be several times too narrow.", "r²SCAN+rVV10 can choose the wrong magnetic order, or give one to a crystal that really has none."], "caution": "Some of these results are doubtful; see the notes after them.", "structure": {"cell": {"a": 8.111, "c": 12.01}, "sites": [["Rb", "4a", 0, 0, 0.25], ["Cu", "4d", 0, 0.5, 0], ["P", "4b", 0, 0.5, 0.25], ["S", "16l", 0.1368, 0.6368, 0.1402]], "relaxed_in": "r²SCAN+rVV10", "starting_structure": "a calculated one from the Open Quantum Materials Database"}, "values": {"electron_mass_mₑ": 2.4, "electron_masses_by_direction_mₑ": {"in the ab plane": 4.0, "along c": 1.3}, "electron_density_of_states_mass_mₑ": 7.9, "effective_density_of_conduction_states_at_300_K_per_cm3": 5.6e+20, "distance_to_the_next_conduction_band_of_its_spin_eV": 0.0, "hole_mass_mₑ": 2.9, "hole_masses_by_direction_mₑ": {"in the ab plane": 3.8, "along c": 1.9}, "hole_density_of_states_mass_mₑ": 6.8, "effective_density_of_valence_states_at_300_K_per_cm3": 4.4e+20, "distance_to_the_next_valence_band_of_its_spin_eV": 0.0}, "ground_state": {"method": "r²SCAN+rVV10", "program": "dft", "energy_above_hull_meV_per_atom": 30, "magnetic_order": "antiferromagnetic"}, "notes_on_the_results": {"notes": ["Two bands of one spin meet at the conduction bottom, to within 5 meV.", "The gap of these bands, 0.75 eV, is well under HSE06's, 1.92, but HSE06 can overstate the gaps of such compounds, so either may be the nearer.", "The magnetic cell is twice as large as the crystal's primitive cell. That folds the bands, so the next band can be the same one, brought from another wavevector."]}, "run_times": {"this_property": ["r²SCAN+rVV10 single point with band energies, 6 runs (28 atoms, 75 k-points, spin-polarised): from 13 s (bands at 1 k-point) to 1.8 min (bands at 320 k-points) on 16 vCPUs, summing to 6.8 min.", "BoltzTraP2, band interpolation and Boltzmann transport (28 atoms, 8 bands, 309 irreducible k-points): 3 s on 4 vCPUs (AMD EPYC).", "Together these used 1.8 vCPU-hours."]}}